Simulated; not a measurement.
{"formula": "Cs2CoS2", "space_group": "Ibam", "property": "magnetic ordering temperature, exchange couplings and magnons", "method": {"name": "r²SCAN linear response, with a classical Monte Carlo", "program": "The DFT code and UppASD 6.0.2", "known_error": "On insulators it came within a fifth of the measured ordering temperature for 10 of 16 in our first test, but within a quarter for only 3 of 11 in a second, where it gave 0.5 to 5 times the measured one."}, "notes": ["The spins are turned slightly, with all the electrons free to relax, and the energy is mapped on E = −Σ J e·e over pairs of unit vectors, so a positive J favours parallel spins.", "The magnons are from linear spin-wave theory without anisotropy.", "The response is on a k-mesh of 32 points, with 212 empty bands and a smearing of 0.05 eV.", "The Curie–Weiss temperature is much rougher than an ordering temperature, and can have the wrong sign where couplings compete.", "A coupling's neighbours are the number of such pairs that an atom of its first site has, on average.", "With the same couplings, quantum spins S would have mean-field and Curie–Weiss temperatures (S + 1)/S times as large as these classical ones.", "The remaining notes are on the crystal's structure and ground state.", "Without a U, the gap in r²SCAN+rVV10 of a compound with moments on an open d shell can be several times too narrow.", "r²SCAN+rVV10 can choose the wrong magnetic order, or give one to a crystal that really has none."], "caution": "Some of these results are doubtful; see the notes after them.", "values": {"neel_temperature_K": null, "mean_field_temperature_K": 404, "curie_weiss_temperature_K": -387, "model_keeps_the_order": true, "magnon_bandwidth_meV": 76, "fastest_magnon_speed_km_per_s": 37, "slowest_magnon_speed_km_per_s": 2.5, "mean_spins_with_what_they_induce_μB": {"Co": 2.79}, "chief_couplings": [{"pair": "Co–Co", "distance_Å": 3.12, "neighbours": 2, "spins": "opposed", "J_meV": -50.7}, {"pair": "Co–Co", "distance_Å": 6.25, "neighbours": 2, "spins": "parallel", "J_meV": 1.0}, {"pair": "Co–Co", "distance_Å": 8.35, "neighbours": 8, "spins": "opposed", "J_meV": -0.03}, {"pair": "Co–Co", "distance_Å": 9.37, "neighbours": 2, "spins": "opposed", "J_meV": -0.43}]}, "structure": {"cell": {"a": 7.165, "b": 13.72, "c": 6.248}, "sites": [["Cs", "8j", 0.163, 0.3493, 0], ["Co", "4a", 0, 0, 0.25], ["S", "8j", 0.1666, 0.0908, 0]], "relaxed_in": "r²SCAN+rVV10", "starting_structure": "a calculated one from the Materials Project"}, "ground_state": {"method": "r²SCAN+rVV10", "program": "dft", "energy_above_hull_meV_per_atom": 0, "magnetic_order": "antiferromagnetic"}, "notes_on_the_results": {"notes": ["In this calculation it is an insulator.", "All of one atom's couplings add up to: Co +104 meV. In such a sum each counts as positive where it favours this order. The model fades them out between 7 and 14 Å, and each sum is of the faded ones, though the chief couplings are given whole. In the model, parallel spins lie 102 meV per spin above this order, with the structure held.", "In the model this order is stable against every small turn, so no spiral, canting or other order lies lower.", "In a classical Monte Carlo (UppASD) it orders at 37 K, against 404 K in mean field. Its couplings of over a twentieth of the strongest join the spins only into chains. The Monte Carlo's figure then rests on what little holds the order together, and on the shape of the sample that was simulated, so it isn't given as a value. Whether and where the real crystal orders would also depend on quantum fluctuations and on the anisotropy, which is left out."]}, "run_times": {"this_property": ["r²SCAN single point (20 atoms, 24 k-points, spin-polarised, light settings): 24 s on 4 vCPUs (AMD EPYC).", "r²SCAN single point with exchange couplings (20 atoms, 32 k-points, spin-polarised): 3.0 min on 16 vCPUs (AMD EPYC).", "UppASD, classical Heisenberg Monte Carlo temperature scan with the model's ground state and spin waves (4 spins and 128 couplings per cell, supercells of some thousands of spins): 27 s on 16 vCPUs (Intel Xeon).", "Together these used 56 vCPU-minutes."]}}